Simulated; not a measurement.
{"formula": "BaCu4S4", "space_group": "I4/m", "property": "orbital make-up of the electronic states", "method": {"name": "r²SCAN, with Löwdin's projections of the states", "program": "our DFT code", "known_error": "In our tests on 61 crystals, our DFT code and VASP agreed within 0.05 eV on a centre and 1 point on a share nine times in ten, but another choice of orbitals often changes a share by 10 to 60% of itself, and typically moves a centre by 0.1 eV, or by 0.3 for an early metal's d and 0.7 for a metal's p."}, "notes": ["Our DFT code projects the states on free atoms' orbitals, made orthogonal by Löwdin's method, and our own script averages over energy, so counts and shares are approximate.", "A shell's centre is the mean energy of the middle 80% of its filled states, over all its element's atoms, and its marks are the means around their 10% and 90% points. Its count includes its share of the bonds, so a formally empty shell has one too.", "Energies are from the Fermi level, and states are counted down to −12 eV, or −17 for Ba 5p and S 3p. A shell may have gaps between its marks, so its centre is a mean and needn't be a level. Weight in a distant band can pull a mark far out, and the centre too.", "Densities of states are of both spins, and are converged to about 5%, except beside narrow peaks and in dips. Those at the Fermi level are averaged over about 0.1 eV, so beside a steep edge they take in its tail.", "The rest of the states lies in shells that aren't named, such as most elements' outer s, or in no orbital, as between the atoms. Most metals' empty p shells aren't projected on, so their neighbours' counts and shares take in part of that weight.", "The empty d shell of Ba is projected on for the shares, and not for the counts.", "The d shell of Ba is wide enough to take in part of the neighbours' states, so its weight at the Fermi level can be too high.", "These states are calculated without spin–orbit coupling, which would split Ba 5p."], "structure": {"cell": {"a": 9.415, "c": 3.827}, "sites": [["Ba", "2a", 0, 0, 0], ["Cu", "8h", 0.189, 0.3473, 0], ["S", "8h", 0.2308, 0.5843, 0]], "relaxed_in": "r²SCAN", "starting_structure": "a calculated one from the Alexandria database"}, "values": {"filled_shells": {"Ba 5p": {"electrons_per_atom": 6.0, "centre_eV": -13.12, "lower_mark_eV": -14.2, "upper_mark_eV": -12.6}, "Cu 3d": {"electrons_per_atom": 9.6, "centre_eV": -2.41, "lower_mark_eV": -4.3, "upper_mark_eV": -1.0}, "S 3p": {"electrons_per_atom": 5.1, "centre_eV": -3.59, "lower_mark_eV": -5.7, "upper_mark_eV": -0.6}}, "states_at_the_fermi_level_per_eV_per_atom": 0.53, "mean_states_per_eV_per_atom_in_ranges_from_the_fermi_level": {"−1.5 to 0 eV": 0.94, "−0.3 to 0 eV": 0.71, "0 to 0.3 eV": 0.46, "0 to 1.5 eV": 0.15}, "shares_at_the_fermi_level_percent": {"S 3p": 50, "Cu 3d": 44, "Ba 5d": 2, "the rest": 4}, "states_at_the_fermi_level_per_eV_per_atom_of_its_element": {"Ba 5d": 0.083, "Cu 3d": 0.53, "S 3p": 0.6}}, "ground_state": {"method": "r²SCAN", "program": "our DFT code", "energy_above_hull_meV_per_atom": 14, "magnetic_order": "none"}, "notes_on_the_results": {"notes": ["Within 1.5 eV of the Fermi level the density of states, per eV and atom and averaged over about 0.1 eV, is highest (1.29) at the lower end of that range. Within 1.5 eV of the Fermi level it is lowest (0.000) at +1.40 eV."]}, "run_times": {"this_property": ["Our DFT code, r²SCAN single point with density of states, 2 runs (9 atoms, 10×10×10 k-mesh, 19×19×19 k-mesh for the density of states): 47 to 57 s each on 16 vCPUs (AMD EPYC).", "Of these, the runs added for the analysis of the shells (methods run: r²SCAN) used 15 vCPU-minutes.", "Of these, the runs added for the analysis of the Fermi level (methods run: r²SCAN) used 13 vCPU-minutes.", "A calculation may also rest on runs that weren't added for it."]}}